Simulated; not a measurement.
{"formula": "K2PtH6", "space_group": "Fm-3m", "property": "refractive index and optical absorption", "method": {"name": "r²SCAN by independent particles, moved to HSE06's gap, without excitons, local fields, phonons or spin–orbit coupling", "program": "dft", "known_error": "In our tests on 54 crystals with direct gaps over 1.2 eV, it missed the refractive index measured below the gap by 3% on average, while Abbe numbers were about a quarter too high, and absorption near the edge was often only half the measured."}, "notes": ["The onsets share the error of HSE06's gap. In our tests on nine compounds of Pd, Pt or Ir without moments, none an oxide, fluoride or chloride, HSE06 missed the measured gap by 0.3 eV on average, either way.", "The remaining notes are on the crystal's structure and ground state.", "The gap in r²SCAN is typically 20 to 30% too narrow, by our tests.", "With spin–orbit coupling a gap in r²SCAN is usually too narrow, so it needn't be nearer the real one than the gap without."], "caution": "Some of these results are doubtful; see the notes after them.", "structure": {"cell": {"a": 8.114}, "sites": [["K", "8c", 0.25, 0.25, 0.25], ["Pt", "4a", 0, 0, 0], ["H", "24e", 0.2021, 0, 0]], "relaxed_in": "r²SCAN", "starting_structure": "a calculated one from the Materials Project"}, "values": {"refractive_index_at_long_wavelengths": 1.73, "electronic_permittivity": 3.0, "refractive_index_at_589_nm": 1.77, "abbe_number": 27, "onset_of_direct_absorption_at_1_per_μm_eV": 5.17, "onset_above_band_gap_eV": 0.13, "onset_of_direct_absorption_at_10_per_μm_eV": 5.31, "direct_absorption_at_589_nm_per_μm": 0, "efficiency_of_an_ideal_solar_cell_0.5_μm_thick_by_direct_absorption_percent": 0.0}, "ground_state": {"method": "r²SCAN", "program": "dft", "energy_above_hull_meV_per_atom": 0, "magnetic_order": "none"}, "notes_on_the_results": {"notes": ["Every transition is moved up by 0.69 eV, which makes the least direct gap 5.17 eV, as in HSE06. The band gap in HSE06 is 5.04 eV, and without phonons nothing is absorbed between the two.", "The transition across r²SCAN's least direct gap, at X, is allowed: its Kane energy 2|p|²/m is 3.17 eV, as a mean over polarisations. That is summed over the 2 transitions within about 0.03 eV of the lowest.", "Up to 12 eV, the mean ε₂, smoothed, has peaks of 4.4 at 6.1 eV, 4.7 at 7.0 eV, 3.0 at 8.7 eV and 2.5 at 10.8 eV.", "Spin–orbit coupling, which is left out, narrows the least direct gap by 0.16 eV, and may move the onsets by as much."]}, "run_times": {"this_property": ["HSE06 single point with band energies (9 atoms, 4×4×4 k-mesh, bands at 1 k-point): 10 s on 16 vCPUs (Intel Xeon).", "r²SCAN single point with independent-particle optics, 2 runs (9 atoms, 5×5×5 k-mesh): 4 s (1 k-point for the optics, 22 empty bands) and 14 s (34 empty bands) on 4 vCPUs.", "Together these used 3.9 vCPU-minutes."]}}